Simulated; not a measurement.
{"formula": "CaH2", "space_group": "Pnma", "property": "relaxed structure and ground state", "method": {"name": "OFR2", "program": "VASP 6.6.1", "in_general": "The crystal is relaxed with density functional theory in VASP, a plane-wave PAW code, using OFR2, a meta-GGA functional that takes the density's Laplacian in place of the orbitals' kinetic energy, with spin. DFT starts from a learned potential's guess (PET-MAD or PET-OMat) where that lies near the starting structure, and from the starting structure too where the guess goes far. A few collinear magnetic orders are tried wherever a moment survives, and the relaxation keeps the starting symmetry unless such an order lowers it. All this is at 0 K, for perfectly ordered crystals, without zero-point energy, spin–orbit coupling, a Hubbard U or long-range dispersion forces. VASP gives the energies, forces and stresses, and our own optimiser moves the atoms and the cell, with the stress corrected for the finite cutoff. In our tests 14 of 17 magnets with up to four atoms gave a result, for 4 to 38 core-hours each, and most larger ones hadn't after three hours on 16 CPUs. Its stress missed its energy's slope by enough to move the volumes of elemental H, Mn and Fe by 4 to 5%, and its forces on Zr were noisy by up to 0.08 eV/Å. Two elements that it doesn't take here converged in it to energies that seem too low by over 0.1 eV per atom, and a compound could do the same.", "caveats": ["In our tests this functional took one or more elements, which it isn't run on, to energies that seem too low by over 0.1 eV per atom. A compound could do the same."]}, "values": {"volume_Å3_per_atom": 11.5, "density_g_per_cm3": 2.03, "formation_energy_eV_per_atom": -0.644, "band_gap_eV": 3.26, "least_direct_gap_eV": 3.98, "magnetic_order": "none"}, "structure": {"cell": {"a": 5.834, "b": 3.527, "c": 6.704}, "sites": [["Ca", "4c", 0.2394, 0.25, 0.1108], ["H", "4c", 0.3557, 0.25, 0.4275], ["H", "4c", 0.4739, 0.25, 0.8227]], "relaxed_in": "OFR2", "starting_structure": "a measured one from the Crystallography Open Database", "before_relaxation": {"space_group": "Pnma", "cell": {"a": 5.97, "b": 3.602, "c": 6.834}, "sites": [["Ca", "4c", 0.2396, 0.25, 0.1099], ["H", "4c", 0.362, 0.25, 0.428], ["H", "4c", 0.471, 0.25, 0.828]]}}, "measured": ["Measured at 150 K: a = 5.970 Å, b = 3.602 Å and c = 6.834 Å (Lang et al., Journal of the American Chemical Society, 2010; COD 4103660). The relaxed volume is 6.1% smaller. In the measured cell, the relaxed fractional coordinates put every atom within 0.04 Å of its measured place."], "notes_on_the_results": {"notes": ["Relaxed CaH₂: space group Pnma, 12 atoms in the primitive cell, 11.50 Å³ per atom, 2.03 g/cm³", "Neighbours: Ca has 9 H at 2.22 to 2.58 Å. H1 has 4 Ca (2 at 2.22, 1 at 2.23 and 1 at 2.25 Å). H2 has 5 Ca (1 at 2.37, 2 at 2.47 and 2 at 2.58 Å). The shortest Ca–Ca distance is 3.46 Å.", "Formation energy: −0.644 eV per atom, from fcc Ca (space group Fm-3m) and H₂ molecules.", "Magnetism: no moments survive from a start with parallel spins.", "Band gap (OFR2): 3.26 eV, indirect, from a point near k = (0.33, 0, 0) to a point near k = (0.43, 0.38, 0). The least direct gap is 3.98 eV, at a point near k = (0.22, 0, 0.33). Here k is in the reciprocal axes of the conventional cell."]}, "run_times": {"this_calculation": ["VASP, OFR2 single point, 2 runs (12 atoms): 87 s (45 k-points, spin-polarised, light settings) and 4.0 min (144 k-points) on 4 vCPUs (AMD EPYC).", "The learned potential PET-OMat, finite-difference Hessian to precondition DFT's relaxation (12 atoms): 12 s on 4 vCPUs (AMD EPYC).", "VASP, OFR2 relaxation (12 atoms, 45 k-points, 3 steps): 4.3 min on 4 vCPUs (AMD EPYC).", "VASP, OFR2 single point with band energies (12 atoms, 60 k-points, bands at 139 k-points): 6.5 min on 4 vCPUs (AMD EPYC).", "Together these used 66 vCPU-minutes."]}}